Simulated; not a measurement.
{"series": "Quadrupole couplings: oxygen vacancies in amorphous In–Zn oxide (In:Zn = 1:1)", "what_changes": "the site", "about": "These values are gathered from the members' own records, and the series may have further members that aren't given here. A pair of members is compared in the methods that have both. The methods disagree on it if two put it in opposite orders, each by more than any stated margin, and it's otherwise too close to tell if one is within that margin. Signs are counted likewise. A percentage is null where the mean size is within the margin. Agreement between methods doesn't show that they're right.", "quantities": [{"quantity": "the size of ¹¹⁵In's C_Q at a metal with a share of the trapped electrons at charge 0, in MHz", "methods_and_checks": ["Plane-wave PAW DFT in VASP 6.6.1, with the potentials In_d, Ga_d_GW, Zn, O and H, at 450 eV, in a periodic amorphous cell of about 72 metal atoms, made self-consistent at the one k-point (¼, ¼, ¼). Each run begins with a rough one in PBEsol, which in a charged cell gives a BRMIX warning, as it starts from neutral atoms. Every run is a single point at a structure that r²SCAN relaxed in our DFT code, in a cell that a learned potential had quenched. A defect's structure is a minimum from a search about one site. It needn't be the lowest there, nor its charge the stable one. The cell has one defect for about 100 O, and a uniform background cancels any charge. Its O are matched to the perfect film's by the least movement, which also names any vacant site, and a distance from the defect is from the nearest of that site and its H. r²SCAN and LAK are meta-GGAs, and HSE06 is a screened hybrid. A quadrupole coupling, as NMR sees it, is C_Q = eQV_zz/h, where V_zz is the largest principal value in size of the electric field gradient at the nucleus, with the atoms at rest and no spin. η is that tensor's asymmetry, from 0 to 1, and near 1 the sign of C_Q means little. Q is 2.85783 for ²H, −25.58 for ¹⁷O, 772 for ¹¹⁵In, 107 for ⁷¹Ga and 122 for ⁶⁷Zn, in mb (Pyykkö, Mol. Phys. 116, 1328, 2018), the last good to 8%. The cores are frozen, so their polarisation is left out. The atoms described are any H, any hydroxyl's O, the nearest metal to any H on metal and, where electrons are trapped, the nearby metal or pair of metals whose spheres gain most s electrons in r²SCAN. Beside an H, those must also match the metals that hold the electrons in our DFT code. If that leaves no O or no metal, the most changed one is added, which is that within 4 Å whose 1s level the defect moves most, up or down. In, Ga and Zn count as bonded to O within 2.65, 2.35 and 2.5 Å, and to H within 2.45, 2.2 and 2.25, and H to O within 1.3. Against PySCF's r²SCAN with all electrons in 11 small molecules, the gradients at In, Ga and Zn were on average 10 to 12% too small with the usual potentials, and 2 to 4% with semicore ones, which free the next s and p shells. With either they were about 4% too small at O, and 3% too large at H. In four cells of amorphous InGaZnO₄, semicore potentials raised In's by 10%, Ga's by 9% and Zn's by 4%. No value here is corrected for that. In five defects' cells with the usual potentials, a cutoff of 600 eV or four k-points moved an element's in r²SCAN by under 1% on average. No larger cell was tried, and no second code has repeated a film. Against seven measured couplings of Zn, Ga and O in crystalline oxides and hydroxides, r²SCAN's median miss was 20%, which misses our bar of 15%, LAK's 20% and HSE06's 18%. r²SCAN's were 20 to 26% too small at three Ga, 43% at the one Zn, and up to 17% too large at three O. With semicore potentials, which we tried afterwards, its median miss was 18%. We found none at In or H, or in a film."], "members": [{"member": "cell 1, site 74, In 10 (3 O)"}, {"member": "cell 1, site 76, In 7 (5 O)", "note": "Its form is shallow in r²SCAN, and may ionise in a larger cell.", "r²SCAN": 197.0, "HSE06": 209.0}, {"member": "cell 1, site 87, In 25 (4 O)"}, {"member": "cell 1, site 87, In 8 (5 O)"}, {"member": "cell 1, site 97, In 21 (4 O)"}, {"member": "cell 2, site 108, In 16 (4 O)", "r²SCAN": 251.0, "LAK": 263.0, "HSE06": 264.0}, {"member": "cell 2, site 108, In 29 (3 O)", "r²SCAN": 269.0, "LAK": 280.0, "HSE06": 284.0}, {"member": "cell 2, site 135, In 6 (4 O)", "note": "Its form is shallow in r²SCAN, and may ionise in a larger cell.", "LAK": 226.0, "HSE06": 236.0}, {"member": "cell 2, site 75, In 20 (3 O)"}, {"member": "cell 2, site 93, In 11 (4 O)"}, {"member": "cell 3, site 90, In 34 (4 O)"}, {"note": "Its form leaves a lasting rearrangement of the film."}, {"note": "Its form relaxes to another structure in HSE06."}, {"member": "cell 5, site 127, In 12 (3 O)", "HSE06": 95.0}, {"member": "cell 5, site 148, In 13 (3 O)", "r²SCAN": 209.0, "LAK": 225.0}, {"member": "cell 5, site 148, In 22 (4 O)", "r²SCAN": 201.0, "LAK": 212.0, "HSE06": 211.0}, {"member": "cell 5, site 97, In 18 (3 O)"}, {"member": "cell 6, site 116, In 14 (3 O)", "note": "Its form is shallow in r²SCAN, and may ionise in a larger cell.", "r²SCAN": 384.0, "LAK": 388.0, "HSE06": 409.0}, {"member": "cell 6, site 132, In 31 (5 O)", "note": "Its form is shallow in r²SCAN, and may ionise in a larger cell.", "r²SCAN": 100.0, "LAK": 116.0, "HSE06": 120.0}, {"member": "cell 6, site 148, In 5 (4 O)", "r²SCAN": 267.0, "LAK": 282.0, "HSE06": 290.0}, {"member": "cell 6, site 82, In 1 (5 O)", "note": "Its form is shallow in r²SCAN, and may ionise in a larger cell.", "r²SCAN": 83.0, "LAK": 99.0, "HSE06": 95.0}, {"r²SCAN": 246.0, "LAK": 249.0, "HSE06": 258.0}, {"member": "cell 7, site 147, In 2 (4 O)", "LAK": 91.0, "HSE06": 94.0}, {"member": "cell 7, site 151, In 23 (3 O)", "r²SCAN": 278.0, "LAK": 293.0, "HSE06": 306.0}]}, {"quantity": "the size of ¹⁷O's C_Q at the most changed O within 4 Å at charge 0, in MHz", "methods_and_checks": ["Plane-wave PAW DFT in VASP 6.6.1, with the potentials In_d, Ga_d_GW, Zn, O and H, at 450 eV, in a periodic amorphous cell of about 72 metal atoms, made self-consistent at the one k-point (¼, ¼, ¼). Each run begins with a rough one in PBEsol, which in a charged cell gives a BRMIX warning, as it starts from neutral atoms. Every run is a single point at a structure that r²SCAN relaxed in our DFT code, in a cell that a learned potential had quenched. A defect's structure is a minimum from a search about one site. It needn't be the lowest there, nor its charge the stable one. The cell has one defect for about 100 O, and a uniform background cancels any charge. Its O are matched to the perfect film's by the least movement, which also names any vacant site, and a distance from the defect is from the nearest of that site and its H. r²SCAN and LAK are meta-GGAs, and HSE06 is a screened hybrid. A quadrupole coupling, as NMR sees it, is C_Q = eQV_zz/h, where V_zz is the largest principal value in size of the electric field gradient at the nucleus, with the atoms at rest and no spin. η is that tensor's asymmetry, from 0 to 1, and near 1 the sign of C_Q means little. Q is 2.85783 for ²H, −25.58 for ¹⁷O, 772 for ¹¹⁵In, 107 for ⁷¹Ga and 122 for ⁶⁷Zn, in mb (Pyykkö, Mol. Phys. 116, 1328, 2018), the last good to 8%. The cores are frozen, so their polarisation is left out. The atoms described are any H, any hydroxyl's O, the nearest metal to any H on metal and, where electrons are trapped, the nearby metal or pair of metals whose spheres gain most s electrons in r²SCAN. Beside an H, those must also match the metals that hold the electrons in our DFT code. If that leaves no O or no metal, the most changed one is added, which is that within 4 Å whose 1s level the defect moves most, up or down. In, Ga and Zn count as bonded to O within 2.65, 2.35 and 2.5 Å, and to H within 2.45, 2.2 and 2.25, and H to O within 1.3. Against PySCF's r²SCAN with all electrons in 11 small molecules, the gradients at In, Ga and Zn were on average 10 to 12% too small with the usual potentials, and 2 to 4% with semicore ones, which free the next s and p shells. With either they were about 4% too small at O, and 3% too large at H. In four cells of amorphous InGaZnO₄, semicore potentials raised In's by 10%, Ga's by 9% and Zn's by 4%. No value here is corrected for that. In five defects' cells with the usual potentials, a cutoff of 600 eV or four k-points moved an element's in r²SCAN by under 1% on average. No larger cell was tried, and no second code has repeated a film. Against seven measured couplings of Zn, Ga and O in crystalline oxides and hydroxides, r²SCAN's median miss was 20%, which misses our bar of 15%, LAK's 20% and HSE06's 18%. r²SCAN's were 20 to 26% too small at three Ga, 43% at the one Zn, and up to 17% too large at three O. With semicore potentials, which we tried afterwards, its median miss was 18%. We found none at In or H, or in a film."], "members": [{"member": "cell 1, site 74, O 115 (In3Zn)", "r²SCAN": 1.46, "LAK": 1.36, "HSE06": 1.54}, {"member": "cell 1, site 76, O 95 (In2Zn2)", "note": "Its form is shallow in r²SCAN, and may ionise in a larger cell.", "r²SCAN": 2.5, "LAK": 2.31, "HSE06": 2.69}, {"member": "cell 1, site 87, O 80 (In2Zn2)", "r²SCAN": 2.95, "LAK": 2.76, "HSE06": 3.19}, {"member": "cell 1, site 97, O 102 (In2Zn2)", "r²SCAN": 2.53, "LAK": 2.38, "HSE06": 2.61}, {"member": "cell 2, site 108, O 118 (InZn3)", "r²SCAN": 2.19, "LAK": 2.12, "HSE06": 2.24}, {"member": "cell 2, site 135, O 74 (In3)", "note": "Its form is shallow in r²SCAN, and may ionise in a larger cell.", "r²SCAN": 3.59, "LAK": 3.28, "HSE06": 3.8}, {"member": "cell 2, site 75, O 77 (In2Zn2)", "r²SCAN": 2.59, "HSE06": 2.65}, {"member": "cell 2, site 93, O 121 (InZn3)", "r²SCAN": 2.79, "LAK": 2.67, "HSE06": 2.89}, {"member": "cell 3, site 123, O 112 (InZn3)", "r²SCAN": 1.22, "LAK": 1.16, "HSE06": 1.28}, {"r²SCAN": 2.99, "LAK": 2.8, "HSE06": 3.08}, {"member": "cell 3, site 90, O 113 (InZn3)", "r²SCAN": 2.69, "LAK": 2.64, "HSE06": 2.9}, {"note": "Its form leaves a lasting rearrangement of the film.", "r²SCAN": 2.38, "LAK": 2.22, "HSE06": 2.51}, {"r²SCAN": 1.14, "LAK": 1.08, "HSE06": 1.26}, {"member": "cell 4, site 161, O 137 (In2Zn2)", "note": "Its form is shallow in r²SCAN, and may ionise in a larger cell. Its form leaves a lasting rearrangement of the film.", "r²SCAN": 3.33, "LAK": 3.13, "HSE06": 3.44}, {"note": "Its form relaxes to another structure in HSE06.", "r²SCAN": 2.32, "LAK": 2.21, "HSE06": 2.49}, {"member": "cell 5, site 127, O 151 (In2Zn2)", "r²SCAN": 2.36, "LAK": 2.2, "HSE06": 2.43}, {"member": "cell 5, site 148, O 78 (In4)", "r²SCAN": 2.71, "HSE06": 2.92}, {"member": "cell 5, site 97, O 127 (In2Zn2)", "r²SCAN": 2.32, "LAK": 2.15, "HSE06": 2.34}, {"member": "cell 6, site 116, O 91 (In3Zn)", "note": "Its form is shallow in r²SCAN, and may ionise in a larger cell.", "r²SCAN": 2.03, "LAK": 1.91, "HSE06": 2.19}, {"note": "Its form is shallow in r²SCAN, and may ionise in a larger cell.", "r²SCAN": 2.89, "LAK": 2.75, "HSE06": 2.93}, {"r²SCAN": 2.17, "LAK": 2.06, "HSE06": 2.27}, {"member": "cell 6, site 82, O 157 (In2Zn2)", "note": "Its form is shallow in r²SCAN, and may ionise in a larger cell.", "r²SCAN": 3.14, "LAK": 2.94, "HSE06": 3.19}, {"r²SCAN": 1.56, "LAK": 1.44, "HSE06": 1.78}, {"member": "cell 7, site 147, O 102 (InZn3)", "r²SCAN": 1.61, "LAK": 1.51, "HSE06": 1.66}, {"member": "cell 7, site 151, O 104 (In2Zn)", "r²SCAN": 5.2, "LAK": 4.8, "HSE06": 5.47}]}, {"quantity": "the size of ¹⁷O's C_Q at the most changed O within 4 Å at charge +2, in MHz", "methods_and_checks": ["Plane-wave PAW DFT in VASP 6.6.1, with the potentials In_d, Ga_d_GW, Zn, O and H, at 450 eV, in a periodic amorphous cell of about 72 metal atoms, made self-consistent at the one k-point (¼, ¼, ¼). Each run begins with a rough one in PBEsol, which in a charged cell gives a BRMIX warning, as it starts from neutral atoms. Every run is a single point at a structure that r²SCAN relaxed in our DFT code, in a cell that a learned potential had quenched. A defect's structure is a minimum from a search about one site. It needn't be the lowest there, nor its charge the stable one. The cell has one defect for about 100 O, and a uniform background cancels any charge. Its O are matched to the perfect film's by the least movement, which also names any vacant site, and a distance from the defect is from the nearest of that site and its H. r²SCAN and LAK are meta-GGAs, and HSE06 is a screened hybrid. A quadrupole coupling, as NMR sees it, is C_Q = eQV_zz/h, where V_zz is the largest principal value in size of the electric field gradient at the nucleus, with the atoms at rest and no spin. η is that tensor's asymmetry, from 0 to 1, and near 1 the sign of C_Q means little. Q is 2.85783 for ²H, −25.58 for ¹⁷O, 772 for ¹¹⁵In, 107 for ⁷¹Ga and 122 for ⁶⁷Zn, in mb (Pyykkö, Mol. Phys. 116, 1328, 2018), the last good to 8%. The cores are frozen, so their polarisation is left out. The atoms described are any H, any hydroxyl's O, the nearest metal to any H on metal and, where electrons are trapped, the nearby metal or pair of metals whose spheres gain most s electrons in r²SCAN. Beside an H, those must also match the metals that hold the electrons in our DFT code. If that leaves no O or no metal, the most changed one is added, which is that within 4 Å whose 1s level the defect moves most, up or down. In, Ga and Zn count as bonded to O within 2.65, 2.35 and 2.5 Å, and to H within 2.45, 2.2 and 2.25, and H to O within 1.3. Against PySCF's r²SCAN with all electrons in 11 small molecules, the gradients at In, Ga and Zn were on average 10 to 12% too small with the usual potentials, and 2 to 4% with semicore ones, which free the next s and p shells. With either they were about 4% too small at O, and 3% too large at H. In four cells of amorphous InGaZnO₄, semicore potentials raised In's by 10%, Ga's by 9% and Zn's by 4%. No value here is corrected for that. In five defects' cells with the usual potentials, a cutoff of 600 eV or four k-points moved an element's in r²SCAN by under 1% on average. No larger cell was tried, and no second code has repeated a film. Against seven measured couplings of Zn, Ga and O in crystalline oxides and hydroxides, r²SCAN's median miss was 20%, which misses our bar of 15%, LAK's 20% and HSE06's 18%. r²SCAN's were 20 to 26% too small at three Ga, 43% at the one Zn, and up to 17% too large at three O. With semicore potentials, which we tried afterwards, its median miss was 18%. We found none at In or H, or in a film."], "members": [{"member": "cell 1, site 74, O 127 (In2Zn2)", "LAK": 2.6, "HSE06": 3.02}, {"member": "cell 1, site 76, O 90 (In3Zn)", "r²SCAN": 2.07, "LAK": 1.92, "HSE06": 2.23}, {"member": "cell 1, site 87, O 104 (In2Zn2)", "LAK": 2.62, "HSE06": 2.86}, {"member": "cell 1, site 97, O 140 (In2Zn)", "r²SCAN": 2.59, "LAK": 2.35, "HSE06": 2.82}, {"member": "cell 2, site 108, O 107 (In3Zn)", "r²SCAN": 2.57, "LAK": 2.43, "HSE06": 2.8}, {"member": "cell 2, site 135, O 96 (In4)", "r²SCAN": 3.31, "LAK": 3.11, "HSE06": 3.49}, {"member": "cell 2, site 75, O 77 (In2Zn2)", "r²SCAN": 2.28, "LAK": 2.15, "HSE06": 2.4}, {"member": "cell 2, site 93, O 100 (In2Zn2)", "r²SCAN": 2.96, "LAK": 2.8, "HSE06": 3.15}, {"member": "cell 3, site 123, O 82 (In2Zn2)", "r²SCAN": 3.33, "LAK": 3.22, "HSE06": 3.44}, {"r²SCAN": 1.44, "LAK": 1.47, "HSE06": 1.48}, {"note": "Its form leaves a lasting rearrangement of the film. Its form lies over another that a wider search found at its site. Its form relaxes to another structure in HSE06.", "r²SCAN": 1.87, "LAK": 1.77, "HSE06": 2.0}, {"r²SCAN": 1.44, "LAK": 1.36, "HSE06": 1.55}, {"member": "cell 3, site 90, O 88 (InZn2)", "note": "Its form lies over another that a wider search found at its site."}, {"note": "Its form leaves a lasting rearrangement of the film.", "r²SCAN": 5.29, "LAK": 4.91, "HSE06": 5.57}, {"member": "cell 4, site 126, O 108 (In3Zn)", "note": "Its form leaves a lasting rearrangement of the film. Its form relaxes to another structure in HSE06.", "r²SCAN": 2.01, "LAK": 2.0, "HSE06": 2.02}, {"r²SCAN": 2.21, "LAK": 1.99, "HSE06": 2.4}, {"member": "cell 4, site 161, O 99 (In3)", "note": "Its form leaves a lasting rearrangement of the film. Its form lies over another that a wider search found at its site.", "r²SCAN": 6.47, "LAK": 6.02, "HSE06": 6.73}, {"r²SCAN": 4.16, "LAK": 3.91, "HSE06": 4.37}, {"member": "cell 5, site 127, O 152 (Zn4)", "r²SCAN": 4.43, "LAK": 4.05, "HSE06": 4.61}, {"member": "cell 5, site 148, O 133 (In3)", "note": "Its form leaves a lasting rearrangement of the film.", "r²SCAN": 6.99, "LAK": 6.51, "HSE06": 7.28}, {"member": "cell 5, site 97, O 127 (In2Zn2)", "note": "Its form leaves a lasting rearrangement of the film.", "LAK": 2.39, "HSE06": 2.56}, {"member": "cell 6, site 116, O 77 (InZn3)", "note": "Its form lies over another that a wider search found at its site.", "r²SCAN": 2.42, "LAK": 2.31, "HSE06": 2.55}, {"member": "cell 6, site 116, from a later search, O 77 (InZn3)", "note": "Its form leaves a lasting rearrangement of the film.", "r²SCAN": 1.43, "LAK": 1.48, "HSE06": 1.5}, {"member": "cell 6, site 132, O 92 (In2Zn2)", "r²SCAN": 2.98, "LAK": 2.85, "HSE06": 3.13}, {"member": "cell 6, site 148, O 98 (InZn3)", "r²SCAN": 4.22, "LAK": 4.0, "HSE06": 4.46}, {"member": "cell 6, site 82, O 112 (In3Zn)", "r²SCAN": 2.76, "LAK": 2.56, "HSE06": 3.02}, {"member": "cell 7, site 108, O 77 (In3)", "note": "Its form lies over another that a wider search found at its site. Its form relaxes to another structure in HSE06.", "r²SCAN": 5.06, "LAK": 4.69, "HSE06": 5.35}, {"member": "cell 7, site 108, from a later search, O 74 (In3)", "note": "Its form leaves a lasting rearrangement of the film.", "r²SCAN": 3.23, "HSE06": 3.39}, {"note": "Its form leaves a lasting rearrangement of the film."}, {"member": "cell 7, site 147, O 129 (InZn3)", "note": "Its form leaves a lasting rearrangement of the film.", "r²SCAN": 2.82, "LAK": 2.72, "HSE06": 2.97}, {"member": "cell 7, site 151, O 84 (InZn3)", "note": "Its form leaves a lasting rearrangement of the film. Its form lies over another that a wider search found at its site.", "r²SCAN": 3.55, "LAK": 3.36, "HSE06": 3.75}, {"member": "cell 7, site 151, from a later search, O 138 (In3Zn)", "r²SCAN": 2.42, "LAK": 2.4, "HSE06": 2.43}]}, {"quantity": "the size of ⁶⁷Zn's C_Q at the most changed metal within 4 Å at charge +2, in MHz", "methods_and_checks": ["Plane-wave PAW DFT in VASP 6.6.1, with the potentials In_d, Ga_d_GW, Zn, O and H, at 450 eV, in a periodic amorphous cell of about 72 metal atoms, made self-consistent at the one k-point (¼, ¼, ¼). Each run begins with a rough one in PBEsol, which in a charged cell gives a BRMIX warning, as it starts from neutral atoms. Every run is a single point at a structure that r²SCAN relaxed in our DFT code, in a cell that a learned potential had quenched. A defect's structure is a minimum from a search about one site. It needn't be the lowest there, nor its charge the stable one. The cell has one defect for about 100 O, and a uniform background cancels any charge. Its O are matched to the perfect film's by the least movement, which also names any vacant site, and a distance from the defect is from the nearest of that site and its H. r²SCAN and LAK are meta-GGAs, and HSE06 is a screened hybrid. A quadrupole coupling, as NMR sees it, is C_Q = eQV_zz/h, where V_zz is the largest principal value in size of the electric field gradient at the nucleus, with the atoms at rest and no spin. η is that tensor's asymmetry, from 0 to 1, and near 1 the sign of C_Q means little. Q is 2.85783 for ²H, −25.58 for ¹⁷O, 772 for ¹¹⁵In, 107 for ⁷¹Ga and 122 for ⁶⁷Zn, in mb (Pyykkö, Mol. Phys. 116, 1328, 2018), the last good to 8%. The cores are frozen, so their polarisation is left out. The atoms described are any H, any hydroxyl's O, the nearest metal to any H on metal and, where electrons are trapped, the nearby metal or pair of metals whose spheres gain most s electrons in r²SCAN. Beside an H, those must also match the metals that hold the electrons in our DFT code. If that leaves no O or no metal, the most changed one is added, which is that within 4 Å whose 1s level the defect moves most, up or down. In, Ga and Zn count as bonded to O within 2.65, 2.35 and 2.5 Å, and to H within 2.45, 2.2 and 2.25, and H to O within 1.3. Against PySCF's r²SCAN with all electrons in 11 small molecules, the gradients at In, Ga and Zn were on average 10 to 12% too small with the usual potentials, and 2 to 4% with semicore ones, which free the next s and p shells. With either they were about 4% too small at O, and 3% too large at H. In four cells of amorphous InGaZnO₄, semicore potentials raised In's by 10%, Ga's by 9% and Zn's by 4%. No value here is corrected for that. In five defects' cells with the usual potentials, a cutoff of 600 eV or four k-points moved an element's in r²SCAN by under 1% on average. No larger cell was tried, and no second code has repeated a film. Against seven measured couplings of Zn, Ga and O in crystalline oxides and hydroxides, r²SCAN's median miss was 20%, which misses our bar of 15%, LAK's 20% and HSE06's 18%. r²SCAN's were 20 to 26% too small at three Ga, 43% at the one Zn, and up to 17% too large at three O. With semicore potentials, which we tried afterwards, its median miss was 18%. We found none at In or H, or in a film."], "members": [{"member": "cell 1, site 74, Zn 55 (4 O)", "r²SCAN": 10.1, "LAK": 10.3, "HSE06": 10.5}, {"member": "cell 1, site 76, Zn 53 (3 O)", "r²SCAN": 54.2, "LAK": 54.9, "HSE06": 54.9}, {"member": "cell 1, site 87, Zn 69 (4 O)", "r²SCAN": 19.4, "LAK": 19.7, "HSE06": 19.8}, {"member": "cell 2, site 108, Zn 70 (4 O)", "r²SCAN": 17.9, "LAK": 18.2, "HSE06": 18.3}, {"member": "cell 2, site 75, Zn 45 (3 O)", "r²SCAN": 54.9, "LAK": 55.6, "HSE06": 56.1}, {"member": "cell 2, site 93, Zn 52 (4 O)", "r²SCAN": 51.0, "LAK": 52.1, "HSE06": 51.1}, {"member": "cell 3, site 123, Zn 40 (4 O)", "r²SCAN": 34.4, "LAK": 35.2, "HSE06": 34.8}, {"note": "Its form leaves a lasting rearrangement of the film.", "r²SCAN": 34.8, "LAK": 35.4, "HSE06": 35.2}, {"r²SCAN": 52.4, "LAK": 53.4, "HSE06": 53.2}, {"r²SCAN": 39.0, "LAK": 39.1, "HSE06": 41.8}, {"member": "cell 5, site 127, Zn 51 (3 O)", "r²SCAN": 48.6, "LAK": 49.3, "HSE06": 49.5}, {"member": "cell 5, site 97, Zn 47 (4 O)", "note": "Its form leaves a lasting rearrangement of the film.", "r²SCAN": 26.1, "LAK": 26.7, "HSE06": 26.5}, {"member": "cell 6, site 116, from a later search, Zn 48 (4 O)", "note": "Its form leaves a lasting rearrangement of the film.", "r²SCAN": 18.1, "LAK": 18.6, "HSE06": 18.4}, {"note": "Its form leaves a lasting rearrangement of the film."}, {"member": "cell 7, site 147, Zn 37 (3 O)", "note": "Its form leaves a lasting rearrangement of the film.", "r²SCAN": 55.2, "LAK": 55.9, "HSE06": 56.1}, {"member": "cell 7, site 151, Zn 47 (3 O)", "note": "Its form leaves a lasting rearrangement of the film. Its form lies over another that a wider search found at its site.", "r²SCAN": 53.5, "LAK": 54.1, "HSE06": 54.6}, {"member": "cell 7, site 151, from a later search, Zn 41 (3 O)", "r²SCAN": 55.0, "LAK": 56.0, "HSE06": 55.5}]}, {"quantity": "the size of ¹¹⁵In's C_Q at the most changed metal within 4 Å at charge +2, in MHz", "methods_and_checks": ["Plane-wave PAW DFT in VASP 6.6.1, with the potentials In_d, Ga_d_GW, Zn, O and H, at 450 eV, in a periodic amorphous cell of about 72 metal atoms, made self-consistent at the one k-point (¼, ¼, ¼). Each run begins with a rough one in PBEsol, which in a charged cell gives a BRMIX warning, as it starts from neutral atoms. Every run is a single point at a structure that r²SCAN relaxed in our DFT code, in a cell that a learned potential had quenched. A defect's structure is a minimum from a search about one site. It needn't be the lowest there, nor its charge the stable one. The cell has one defect for about 100 O, and a uniform background cancels any charge. Its O are matched to the perfect film's by the least movement, which also names any vacant site, and a distance from the defect is from the nearest of that site and its H. r²SCAN and LAK are meta-GGAs, and HSE06 is a screened hybrid. A quadrupole coupling, as NMR sees it, is C_Q = eQV_zz/h, where V_zz is the largest principal value in size of the electric field gradient at the nucleus, with the atoms at rest and no spin. η is that tensor's asymmetry, from 0 to 1, and near 1 the sign of C_Q means little. Q is 2.85783 for ²H, −25.58 for ¹⁷O, 772 for ¹¹⁵In, 107 for ⁷¹Ga and 122 for ⁶⁷Zn, in mb (Pyykkö, Mol. Phys. 116, 1328, 2018), the last good to 8%. The cores are frozen, so their polarisation is left out. The atoms described are any H, any hydroxyl's O, the nearest metal to any H on metal and, where electrons are trapped, the nearby metal or pair of metals whose spheres gain most s electrons in r²SCAN. Beside an H, those must also match the metals that hold the electrons in our DFT code. If that leaves no O or no metal, the most changed one is added, which is that within 4 Å whose 1s level the defect moves most, up or down. In, Ga and Zn count as bonded to O within 2.65, 2.35 and 2.5 Å, and to H within 2.45, 2.2 and 2.25, and H to O within 1.3. Against PySCF's r²SCAN with all electrons in 11 small molecules, the gradients at In, Ga and Zn were on average 10 to 12% too small with the usual potentials, and 2 to 4% with semicore ones, which free the next s and p shells. With either they were about 4% too small at O, and 3% too large at H. In four cells of amorphous InGaZnO₄, semicore potentials raised In's by 10%, Ga's by 9% and Zn's by 4%. No value here is corrected for that. In five defects' cells with the usual potentials, a cutoff of 600 eV or four k-points moved an element's in r²SCAN by under 1% on average. No larger cell was tried, and no second code has repeated a film. Against seven measured couplings of Zn, Ga and O in crystalline oxides and hydroxides, r²SCAN's median miss was 20%, which misses our bar of 15%, LAK's 20% and HSE06's 18%. r²SCAN's were 20 to 26% too small at three Ga, 43% at the one Zn, and up to 17% too large at three O. With semicore potentials, which we tried afterwards, its median miss was 18%. We found none at In or H, or in a film."], "members": [{"member": "cell 1, site 97, In 21 (4 O)", "r²SCAN": 239.0, "LAK": 236.0, "HSE06": 252.0}, {"member": "cell 2, site 135, In 32 (5 O)", "r²SCAN": 260.0, "LAK": 258.0}, {"r²SCAN": 336.0, "LAK": 334.0, "HSE06": 358.0}, {"note": "Its form leaves a lasting rearrangement of the film. Its form lies over another that a wider search found at its site. Its form relaxes to another structure in HSE06.", "r²SCAN": 176.0, "LAK": 174.0, "HSE06": 186.0}, {"r²SCAN": 173.0, "LAK": 170.0, "HSE06": 183.0}, {"member": "cell 3, site 90, In 31 (4 O)", "note": "Its form lies over another that a wider search found at its site."}, {"member": "cell 4, site 126, In 8 (5 O)", "note": "Its form leaves a lasting rearrangement of the film. Its form relaxes to another structure in HSE06.", "r²SCAN": 209.0, "LAK": 208.0, "HSE06": 222.0}, {"member": "cell 4, site 161, In 31 (6 O)", "note": "Its form leaves a lasting rearrangement of the film. Its form lies over another that a wider search found at its site.", "r²SCAN": 218.0, "HSE06": 230.0}, {"member": "cell 5, site 148, In 30 (5 O)", "note": "Its form leaves a lasting rearrangement of the film.", "r²SCAN": 333.0, "LAK": 329.0, "HSE06": 350.0}, {"member": "cell 6, site 116, In 14 (4 O)", "note": "Its form lies over another that a wider search found at its site.", "r²SCAN": 373.0, "LAK": 368.0, "HSE06": 403.0}, {"member": "cell 6, site 132, In 27 (5 O)", "r²SCAN": 241.0, "LAK": 236.0, "HSE06": 255.0}, {"member": "cell 6, site 148, In 5 (4 O)", "r²SCAN": 263.0, "LAK": 261.0, "HSE06": 285.0}, {"member": "cell 6, site 82, In 6 (5 O)", "LAK": 332.0, "HSE06": 356.0}, {"member": "cell 7, site 108, In 19 (4 O)", "note": "Its form lies over another that a wider search found at its site. Its form relaxes to another structure in HSE06.", "LAK": 201.0}, {"member": "cell 7, site 108, from a later search, In 19 (5 O)", "note": "Its form leaves a lasting rearrangement of the film.", "r²SCAN": 303.0, "LAK": 299.0}]}, {"quantity": "the size of ⁶⁷Zn's C_Q at a metal that gains s electrons but holds little of the trapped ones at charge 0, in MHz", "methods_and_checks": ["Plane-wave PAW DFT in VASP 6.6.1, with the potentials In_d, Ga_d_GW, Zn, O and H, at 450 eV, in a periodic amorphous cell of about 72 metal atoms, made self-consistent at the one k-point (¼, ¼, ¼). Each run begins with a rough one in PBEsol, which in a charged cell gives a BRMIX warning, as it starts from neutral atoms. Every run is a single point at a structure that r²SCAN relaxed in our DFT code, in a cell that a learned potential had quenched. A defect's structure is a minimum from a search about one site. It needn't be the lowest there, nor its charge the stable one. The cell has one defect for about 100 O, and a uniform background cancels any charge. Its O are matched to the perfect film's by the least movement, which also names any vacant site, and a distance from the defect is from the nearest of that site and its H. r²SCAN and LAK are meta-GGAs, and HSE06 is a screened hybrid. A quadrupole coupling, as NMR sees it, is C_Q = eQV_zz/h, where V_zz is the largest principal value in size of the electric field gradient at the nucleus, with the atoms at rest and no spin. η is that tensor's asymmetry, from 0 to 1, and near 1 the sign of C_Q means little. Q is 2.85783 for ²H, −25.58 for ¹⁷O, 772 for ¹¹⁵In, 107 for ⁷¹Ga and 122 for ⁶⁷Zn, in mb (Pyykkö, Mol. Phys. 116, 1328, 2018), the last good to 8%. The cores are frozen, so their polarisation is left out. The atoms described are any H, any hydroxyl's O, the nearest metal to any H on metal and, where electrons are trapped, the nearby metal or pair of metals whose spheres gain most s electrons in r²SCAN. Beside an H, those must also match the metals that hold the electrons in our DFT code. If that leaves no O or no metal, the most changed one is added, which is that within 4 Å whose 1s level the defect moves most, up or down. In, Ga and Zn count as bonded to O within 2.65, 2.35 and 2.5 Å, and to H within 2.45, 2.2 and 2.25, and H to O within 1.3. Against PySCF's r²SCAN with all electrons in 11 small molecules, the gradients at In, Ga and Zn were on average 10 to 12% too small with the usual potentials, and 2 to 4% with semicore ones, which free the next s and p shells. With either they were about 4% too small at O, and 3% too large at H. In four cells of amorphous InGaZnO₄, semicore potentials raised In's by 10%, Ga's by 9% and Zn's by 4%. No value here is corrected for that. In five defects' cells with the usual potentials, a cutoff of 600 eV or four k-points moved an element's in r²SCAN by under 1% on average. No larger cell was tried, and no second code has repeated a film. Against seven measured couplings of Zn, Ga and O in crystalline oxides and hydroxides, r²SCAN's median miss was 20%, which misses our bar of 15%, LAK's 20% and HSE06's 18%. r²SCAN's were 20 to 26% too small at three Ga, 43% at the one Zn, and up to 17% too large at three O. With semicore potentials, which we tried afterwards, its median miss was 18%. We found none at In or H, or in a film."], "members": [{"member": "cell 2, site 75, Zn 45 (3 O)", "r²SCAN": 55.0, "LAK": 55.8, "HSE06": 56.1}, {"r²SCAN": 44.7, "LAK": 45.6, "HSE06": 45.2}], "agreement": {"margin": 0.2, "all methods": {"on_each_member's_sign": {"agree": 2, "disagree": 0}, "on_each_pair's_order": {"agree": 1, "disagree": 0}}, "LAK against r²SCAN": {"on_each_member's_sign": {"agree": 2, "disagree": 0}, "on_each_pair's_order": {"agree": 1, "disagree": 0}, "mean_difference": 0.85, "mean_absolute_difference_as_percent_of_the_mean_size": 1.7, "mean_absolute_difference_in_changes_between_members_as_percent_of_their_mean_size": 1.0}, "HSE06 against r²SCAN": {"on_each_member's_sign": {"agree": 2, "disagree": 0}, "on_each_pair's_order": {"agree": 1, "disagree": 0}, "mean_difference": 0.8, "mean_absolute_difference_as_percent_of_the_mean_size": 1.6, "mean_absolute_difference_in_changes_between_members_as_percent_of_their_mean_size": 5.8}}}, {"quantity": "the size of ⁶⁷Zn's C_Q at a metal with a share of the trapped electrons at charge 0, in MHz", "methods_and_checks": ["Plane-wave PAW DFT in VASP 6.6.1, with the potentials In_d, Ga_d_GW, Zn, O and H, at 450 eV, in a periodic amorphous cell of about 72 metal atoms, made self-consistent at the one k-point (¼, ¼, ¼). Each run begins with a rough one in PBEsol, which in a charged cell gives a BRMIX warning, as it starts from neutral atoms. Every run is a single point at a structure that r²SCAN relaxed in our DFT code, in a cell that a learned potential had quenched. A defect's structure is a minimum from a search about one site. It needn't be the lowest there, nor its charge the stable one. The cell has one defect for about 100 O, and a uniform background cancels any charge. Its O are matched to the perfect film's by the least movement, which also names any vacant site, and a distance from the defect is from the nearest of that site and its H. r²SCAN and LAK are meta-GGAs, and HSE06 is a screened hybrid. A quadrupole coupling, as NMR sees it, is C_Q = eQV_zz/h, where V_zz is the largest principal value in size of the electric field gradient at the nucleus, with the atoms at rest and no spin. η is that tensor's asymmetry, from 0 to 1, and near 1 the sign of C_Q means little. Q is 2.85783 for ²H, −25.58 for ¹⁷O, 772 for ¹¹⁵In, 107 for ⁷¹Ga and 122 for ⁶⁷Zn, in mb (Pyykkö, Mol. Phys. 116, 1328, 2018), the last good to 8%. The cores are frozen, so their polarisation is left out. The atoms described are any H, any hydroxyl's O, the nearest metal to any H on metal and, where electrons are trapped, the nearby metal or pair of metals whose spheres gain most s electrons in r²SCAN. Beside an H, those must also match the metals that hold the electrons in our DFT code. If that leaves no O or no metal, the most changed one is added, which is that within 4 Å whose 1s level the defect moves most, up or down. In, Ga and Zn count as bonded to O within 2.65, 2.35 and 2.5 Å, and to H within 2.45, 2.2 and 2.25, and H to O within 1.3. Against PySCF's r²SCAN with all electrons in 11 small molecules, the gradients at In, Ga and Zn were on average 10 to 12% too small with the usual potentials, and 2 to 4% with semicore ones, which free the next s and p shells. With either they were about 4% too small at O, and 3% too large at H. In four cells of amorphous InGaZnO₄, semicore potentials raised In's by 10%, Ga's by 9% and Zn's by 4%. No value here is corrected for that. In five defects' cells with the usual potentials, a cutoff of 600 eV or four k-points moved an element's in r²SCAN by under 1% on average. No larger cell was tried, and no second code has repeated a film. Against seven measured couplings of Zn, Ga and O in crystalline oxides and hydroxides, r²SCAN's median miss was 20%, which misses our bar of 15%, LAK's 20% and HSE06's 18%. r²SCAN's were 20 to 26% too small at three Ga, 43% at the one Zn, and up to 17% too large at three O. With semicore potentials, which we tried afterwards, its median miss was 18%. We found none at In or H, or in a film."], "members": [{"member": "cell 3, site 123, Zn 49 (2 O)", "r²SCAN": 40.9, "LAK": 42.2, "HSE06": 42.2}, {"member": "cell 3, site 123, Zn 62 (3 O)", "r²SCAN": 19.0, "LAK": 19.2, "HSE06": 19.4}, {"r²SCAN": 14.3, "LAK": 15.1, "HSE06": 14.9}, {"member": "cell 4, site 161, Zn 45 (3 O)", "note": "Its form is shallow in r²SCAN, and may ionise in a larger cell. Its form leaves a lasting rearrangement of the film.", "r²SCAN": 5.2, "LAK": 4.2, "HSE06": 4.1}, {"member": "cell 4, site 161, Zn 53 (3 O)", "note": "Its form is shallow in r²SCAN, and may ionise in a larger cell. Its form leaves a lasting rearrangement of the film.", "r²SCAN": 23.0, "LAK": 24.0, "HSE06": 23.9}, {"member": "cell 5, site 127, Zn 51 (3 O)", "r²SCAN": 20.2, "LAK": 21.1, "HSE06": 22.2}, {"r²SCAN": 10.9, "LAK": 11.8, "HSE06": 11.3}, {"member": "cell 7, site 151, Zn 47 (3 O)", "r²SCAN": 29.9, "LAK": 29.9, "HSE06": 31.2}], "agreement": {"margin": 0.2, "all methods": {"on_each_member's_sign": {"agree": 8, "disagree": 0}, "on_each_pair's_order": {"agree": 28, "disagree": 0}}, "LAK against r²SCAN": {"on_each_member's_sign": {"agree": 8, "disagree": 0}, "on_each_pair's_order": {"agree": 28, "disagree": 0}, "mean_difference": 0.513, "mean_absolute_difference_as_percent_of_the_mean_size": 3.7, "mean_absolute_difference_in_changes_between_members_as_percent_of_their_mean_size": 6.3}, "HSE06 against r²SCAN": {"on_each_member's_sign": {"agree": 8, "disagree": 0}, "on_each_pair's_order": {"agree": 28, "disagree": 0}, "mean_difference": 0.725, "mean_absolute_difference_as_percent_of_the_mean_size": 4.9, "mean_absolute_difference_in_changes_between_members_as_percent_of_their_mean_size": 7.8}}}]}